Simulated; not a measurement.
{"formula": "YNiRh2B", "space_group": "P4/mmm", "property": "orbital make-up of the electronic states", "method": {"name": "r²SCAN, with Löwdin's projections of the states", "program": "our DFT code", "known_error": "In our tests on 61 crystals, our DFT code and VASP agreed within 0.05 eV on a centre and 1 point on a share nine times in ten, but another choice of orbitals often changes a share by 10 to 60% of itself, and typically moves a centre by 0.1 eV, or by 0.3 for an early metal's d and 0.7 for a metal's p."}, "notes": ["Our DFT code projects the states on free atoms' orbitals, made orthogonal by Löwdin's method, and our own script averages over energy, so counts and shares are approximate.", "A shell's centre is the mean energy of the middle 80% of its filled states, over all its element's atoms, and its marks are the means around their 10% and 90% points. Its count includes its share of the bonds, so a formally empty shell has one too.", "Energies are from the Fermi level, and states are counted down to −12 eV, or −17 for Y 4d and B 2p. A shell may have gaps between its marks, so its centre is a mean and needn't be a level. Weight in a distant band can pull a mark far out, and the centre too.", "Densities of states are of both spins, and are converged to about 5%, except beside narrow peaks and in dips. Those at the Fermi level are averaged over about 0.1 eV, so beside a steep edge they take in its tail.", "The rest of the states lies in shells that aren't named, such as most elements' outer s, or in no orbital, as between the atoms. Most metals' empty p shells aren't projected on, so their neighbours' counts and shares take in part of that weight.", "The d shell of Y is wide enough to take in part of the neighbours' states, so its weight in the filled states and at the Fermi level can be too high."], "values": {"filled_shells": {"Y 4d": {"electrons_per_atom": 2.0, "centre_eV": -3.14, "lower_mark_eV": -5.6, "upper_mark_eV": -1.4}, "Ni 3d": {"electrons_per_atom": 8.9, "centre_eV": -2.09, "lower_mark_eV": -3.9, "upper_mark_eV": -1.0}, "Rh 4d": {"electrons_per_atom": 8.3, "centre_eV": -3.05, "lower_mark_eV": -5.3, "upper_mark_eV": -1.3}, "B 2p": {"electrons_per_atom": 2.5, "centre_eV": -4.73, "lower_mark_eV": -6.3, "upper_mark_eV": -2.0}}, "states_at_the_fermi_level_per_eV_per_atom": 0.053, "mean_states_per_eV_per_atom_in_ranges_from_the_fermi_level": {"−1.5 to 0 eV": 0.68, "−0.3 to 0 eV": 0.05, "0 to 0.3 eV": 0.074, "0 to 1.5 eV": 0.47}, "shares_at_the_fermi_level_percent": {"Rh 4d": 35, "Ni 3d": 18, "B 2p": 18, "Y 4d": 5, "the rest": 24}, "states_at_the_fermi_level_per_eV_per_atom_of_its_element": {"Y 4d": 0.013, "Ni 3d": 0.049, "Rh 4d": 0.046, "B 2p": 0.048}}, "structure": {"cell": {"a": 4.18, "c": 3.974}, "sites": [["Y", "1a", 0, 0, 0], ["Ni", "1c", 0.5, 0.5, 0], ["Rh", "2e", 0, 0.5, 0.5], ["B", "1d", 0.5, 0.5, 0.5]], "relaxed_in": "r²SCAN", "starting_structure": "a calculated one from the Open Quantum Materials Database"}, "ground_state": {"method": "r²SCAN", "program": "our DFT code", "energy_above_hull_meV_per_atom": 0, "magnetic_order": "none"}, "notes_on_the_results": {"notes": ["Within 1.5 eV of the Fermi level the density of states, per eV and atom and averaged over about 0.1 eV, is highest (2.06) at the lower end of that range. Within 1.5 eV of the Fermi level it is lowest (0.045) at −0.10 eV."]}, "run_times": {"this_property": ["Our DFT code, r²SCAN single point with density of states (5 atoms, 9×9×9 k-mesh, 4,352-point k-mesh for the density of states): 25 s on 4 vCPUs (AMD EPYC)."]}}